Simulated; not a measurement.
{"material": "amorphous Ge₃₂P₁₂S₃₈Te₁₈", "nominal_atomic_percent": {"Ge": 32.0, "P": 12.0, "S": 38.0, "Te": 18.0}, "how_its_cells_were_made": "A learned potential (a NEP) cooled 6 melts of about 100 atoms (starting temperature 1200 K) at 0.7 K/ps, under 0.3 GPa, and another, PET-MAD, annealed them. VASP, in r²SCAN+rVV10 without spin, then relaxed each glass's atoms and volume at 0 K. The melts were cooled under a load, which was chosen to bring six trial glasses near their measured densities. So fast a quench leaves more disorder than a real glass has, and the composition may really crystallise or unmix.", "cell": "Number 5 of 6. One cell's values scatter about the glass's.", "atoms_in_the_cell": {"Ge": 32, "P": 12, "S": 38, "Te": 18}, "structure": {"method": "A learned potential's quench, last relaxed in r²SCAN+rVV10 by our DFT code.", "cubic_cell_side_angstrom": 14.045, "positions_angstrom": {"Ge": [[0.67, 1.63, 1.0], [8.87, 0.11, 7.43], [7.5, 1.88, 8.43], [3.32, 10.15, 0.18], [4.47, 5.77, 6.31], [10.73, 8.03, 12.45], [5.36, 13.73, 0.32], [5.42, 5.67, 9.67], [6.64, 4.15, 11.24], [12.43, 11.81, 9.45], [1.11, 13.22, 0.61], [0.42, 1.76, 4.92], [11.3, 0.84, 7.58], [1.38, 5.44, 11.53], [12.0, 3.34, 7.45], [12.34, 3.47, 2.27], [2.97, 8.98, 5.97], [11.49, 6.79, 6.61], [7.65, 10.65, 7.43], [5.07, 1.06, 11.13], [1.2, 11.52, 11.78], [12.47, 6.47, 9.95], [1.75, 10.91, 3.39], [3.06, 13.56, 5.76], [12.42, 0.29, 3.06], [10.27, 8.11, 1.93], [5.37, 11.34, 6.69], [7.0, 2.47, 1.88], [7.23, 1.94, 4.36], [4.46, 6.32, 13.99], [8.37, 4.69, 1.37], [8.95, 13.28, 1.05]], "P": [[9.33, 9.86, 0.67], [7.07, 6.89, 8.45], [3.7, 11.26, 8.39], [0.75, 4.65, 13.65], [7.2, 3.68, 6.89], [8.82, 7.16, 3.58], [5.51, 2.63, 5.89], [9.27, 9.76, 5.71], [3.32, 12.52, 13.89], [11.96, 10.03, 12.2], [3.39, 12.36, 11.68], [11.07, 11.08, 14.0]], "S": [[0.83, 2.92, 2.87], [4.81, 4.28, 4.69], [5.26, 13.39, 5.83], [7.96, 9.04, 4.13], [9.68, 8.14, 7.01], [6.15, 7.24, 6.58], [0.38, 10.86, 9.83], [8.71, 8.88, 12.99], [10.38, 6.89, 10.53], [10.83, 10.65, 10.54], [4.91, 1.61, 1.3], [3.07, 9.25, 8.17], [1.05, 3.98, 9.83], [2.18, 12.48, 7.53], [2.36, 13.05, 3.68], [2.94, 0.33, 11.21], [2.72, 6.84, 5.43], [12.53, 1.68, 0.6], [4.7, 9.99, 5.02], [4.09, 4.63, 8.2], [6.37, 13.75, 12.35], [1.04, 9.86, 5.21], [13.97, 13.09, 12.72], [8.68, 3.37, 5.39], [11.26, 2.15, 3.79], [8.7, 1.42, 0.77], [8.5, 12.32, 8.71], [2.53, 1.65, 5.86], [7.19, 6.43, 2.45], [5.49, 0.96, 8.95], [10.44, 4.97, 7.44], [1.92, 2.87, 13.63], [13.97, 7.2, 11.39], [9.82, 12.57, 13.12], [13.15, 7.33, 8.03], [3.25, 9.61, 2.34], [1.53, 9.64, 12.96], [4.85, 3.05, 12.05]], "Te": [[7.5, 5.75, 13.03], [13.85, 11.25, 1.78], [11.51, 6.47, 0.33], [11.95, 9.16, 3.61], [8.44, 13.71, 4.95], [12.78, 6.58, 4.37], [12.24, 0.31, 9.97], [10.52, 12.32, 2.84], [12.72, 3.81, 10.1], [0.05, 4.12, 6.18], [5.44, 8.89, 13.66], [1.76, 6.53, 0.86], [6.71, 12.12, 1.74], [12.93, 13.55, 5.96], [8.66, 2.66, 10.59], [6.95, 9.18, 9.53], [11.85, 11.19, 7.04], [3.65, 6.84, 11.38]]}}, "density": {"method": "The volume that VASP's r²SCAN+rVV10 gave after the learned potential's quench.", "known_error": "It was about 4% under the measured density in 32 chalcogenide glasses and films.", "g_per_cm3": 3.72}, "thermal_conductivity": {"method": "Calculated by the harmonic theory of Allen and Feldman, in r²SCAN+rVV10 without spin, by our plane-wave PAW DFT code. That relaxed the cell's atoms again at its volume, to 0.003 eV/Å, and found its force constants by perturbation theory, at 300 eV and Γ. They were interpolated to 4×4×4 wavevectors, with the long-ranged forces of the Born charges. A mode's diffusivity sums its couplings to the others by the heat flux, and we gave that sum's delta function a Gaussian's standard deviation of 0.52 meV, which is four spacings of the lower half of the modes. The modes have Bose–Einstein statistics, and the structure is frozen at every temperature. Anharmonicity, the long free paths of sound waves, any electrons' heat and a film's interfaces are left out.", "known_error": "It usually reads low, and it failed its check on changes. For about 35 chalcogenide glasses and films at room temperature, it gave a median of about 0.75 of the measured value, and 0.6 to 1.15 for eight in ten. Most bulk selenides read about 0.7, as did Ge₂Sb₂Te₅, the best-measured film, while one laboratory's films and two Te-rich glasses mostly read high. It followed the changes among bulk Ge–Ga–Se glasses, but among like tellurides it did worse than assuming none. Other temperatures are unchecked, and many such glasses soften or crystallise below 600 K.", "at_300_k_w_per_m_k": 0.189, "along_x_y_and_z_at_300_k_w_per_m_k": [0.159, 0.207, 0.201], "by_temperature_w_per_m_k": {"100 K": 0.162, "150 K": 0.176, "200 K": 0.183, "250 K": 0.187, "300 K": 0.189, "400 K": 0.191, "500 K": 0.192, "600 K": 0.193}}, "dielectric_response": {"method": "Perturbation theory in r²SCAN+rVV10 by our DFT code, on one shifted k-point, with the ions' part from the harmonic modes at Γ. One soft mode can dominate that part in a cell.", "known_error": "These weren't checked against measurements, and defect levels in a quenched cell's gap can inflate them. In 99 chalcogenide cells the electronic constant was a median 6% above that of a method in VASP, and the static one 9%. In this cell, the program warned that the k-points may be too few for this response.", "electronic_dielectric_constant": 8.92, "static_dielectric_constant": 13.2, "mean_born_charges_e": {"Ge": 2.22, "P": 0.45, "S": -1.61, "Te": -0.84}}, "run_times": ["r²SCAN+rVV10 relaxation, perturbation theory with a field and Allen–Feldman sums in our DFT code (100 atoms): 799 s on 16 vCPUs (AMD EPYC)."]}